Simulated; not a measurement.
{"material": "amorphous Si₅₂Al₄₈ oxynitride with 16% N", "family": "silicate glasses and oxynitrides", "design": {"base": "Si", "second": "Al", "second_percent": 48, "third": null, "third_percent": 0, "fourth": null, "fourth_percent": 0, "nitrogen": 16}, "nominal_atomic_percent": {"Al": 18.25, "N": 9.92, "O": 52.06, "Si": 19.77}, "method": "One cell of this glass, which learned potentials quenched from the melt and DFT then relaxed. One cell's values scatter about the glass's. Springs kept the hot anions from pairing. So fast a quench leaves more disorder than a real glass has, and the composition may really crystallise or unmix. VASP then calculated the cells in r²SCAN+rVV10 at one k-point, without spin. A cell counts as relaxed if no force is over 0.15 eV/Å. A learned potential proposes how the ions follow a strain or a field, and directions in which it slides are pinned. That can leave one cell's modulus a fifth too high. The moduli are Voigt's averages, an upper bound. Neighbours are counted within 1.32 times the cation's usual distance to its three nearest anions, and their means are over the cations. The mean bond length averages each kind of bond's median. The formation energy is from the elements' crystals and molecules, whose runs had their own cutoff and k-meshes, with no correction. The electrons' responses are plain r²SCAN's. The spectrum is of independent electrons on a finer mesh, with the empty bands raised by HSE06's shift. Tauc's line is fitted where α is 30,000 to 200,000 per cm, and no gap is given where it ends well below the cells' lowest transitions. The index is at 633 nm, from ε∞ in a finite field, with that spectrum's dispersion.", "check_against_measurements": {"summary": "Against measurements on dense films and bulk glasses of oxides and oxynitrides, this method's mean error, and its root-mean-square error in a change, were: density 1% low and 5% (45 cases); Young's modulus 18% low and 21% (29 cases); index 1% high and 3% (34 cases); dielectric constant κ 3% low and 37% (76 cases); Tauc gap 13% low and 23% (31 cases, and 1 with no value). Over amorphous materials of all sorts, they were 1% high and 2% for 50 bond lengths, and 1% high and 13% for 53 coordination numbers. No formation energy or thermal conductivity was compared.", "properties": {"density": {"bar": "met", "least_change_taken_as_resolved": "12%"}, "Young's modulus": {"bar": "missed, with an error in a change of 21% (23% among films), against a bar of 11% and 64% for predicting no change", "least_change_taken_as_resolved": "26%"}, "refractive index": {"bar": "missed, with an error in a change of 4.1% among films, against a bar of 3.5% and 19% for predicting no change", "least_change_taken_as_resolved": "7%"}, "dielectric constant κ": {"bar": "missed, with an error in a change of 37% (45% among films), against a bar of 15% and 90% for predicting no change", "least_change_taken_as_resolved": "45%"}, "Tauc gap": {"bar": "missed, with an error in a change of 23%, against a bar of 9% and 39% for predicting no change", "least_change_taken_as_resolved": "26%"}, "mean bond length": {"bar": "missed, with an error in a change of 2.7% among films, against a bar of 2% and 22% for predicting no change", "least_change_taken_as_resolved": "4%"}, "mean coordination number": {"bar": "missed, with an error in a change of 13% (15% among films), against a bar of 10% and 69% for predicting no change", "least_change_taken_as_resolved": "17%"}}}, "atoms_in_the_cell": {"Al": 18, "N": 10, "O": 52, "Si": 20}, "density_g_per_cm3": 2.799, "youngs_modulus_gpa": 111.995, "mean_coordination": 4.026, "mean_bond_length_angstrom": 1.721, "formation_energy_ev_per_atom": -2.704, "static_dielectric_constant": 6.701, "refractive_index": 1.662, "tauc_gap_ev": 5.641, "bulk_modulus_gpa": 66.968, "shear_modulus_gpa": 45.852, "electronic_dielectric_constant": 2.717, "hse06_gap_between_levels_at_gamma_ev": 4.762, "failures": [], "structure_from_the_learned_potential": {"cubic_cell_side_angstrom": 10.635, "positions_angstrom": {"Al": [[0.675, 6.98, 5.568], [4.148, 2.266, 4.493], [9.834, 0.533, 5.719], [6.862, 5.414, 4.282], [0.396, 8.623, 9.154], [8.823, 10.372, 2.728], [1.557, 4.082, 4.573], [5.872, 10.617, 9.406], [7.908, 1.786, 7.888], [4.679, 1.381, 1.528], [9.774, 3.424, 10.217], [4.243, 0.314, 6.781], [0.204, 5.602, 2.897], [7.328, 6.074, 9.798], [7.354, 6.527, 6.956], [5.829, 9.07, 6.117], [3.191, 8.794, 4.723], [6.841, 1.414, 5.143]], "N": [[7.085, 8.335, 7.135], [9.118, 5.024, 0.459], [5.705, 2.839, 5.204], [9.252, 9.049, 9.082], [6.636, 4.604, 0.069], [8.035, 8.793, 3.185], [8.552, 10.439, 0.876], [3.273, 0.851, 0.331], [3.968, 9.17, 6.504], [4.782, 3.26, 1.517]], "O": [[0.616, 1.158, 6.441], [5.654, 9.859, 1.905], [1.471, 8.522, 7.812], [2.256, 1.951, 8.398], [0.112, 6.639, 9.503], [3.551, 6.865, 8.022], [3.361, 8.874, 0.84], [3.485, 5.6, 2.16], [5.327, 7.32, 1.569], [5.322, 6.089, 3.957], [10.213, 8.046, 4.774], [2.336, 7.518, 5.723], [10.154, 0.203, 3.874], [4.385, 1.134, 3.231], [6.809, 5.011, 6.088], [1.307, 9.768, 10.046], [4.196, 5.22, 9.916], [5.492, 9.091, 10.037], [10.625, 2.437, 0.76], [7.459, 4.584, 2.876], [7.897, 6.734, 5.027], [10.371, 4.1, 8.726], [8.059, 2.591, 1.347], [3.262, 1.564, 6.01], [7.324, 0.119, 8.349], [0.318, 3.807, 3.181], [0.07, 6.095, 6.906], [4.54, 4.482, 7.272], [8.643, 2.047, 9.566], [5.88, 0.258, 6.116], [5.586, 8.961, 4.396], [1.597, 3.529, 6.177], [6.29, 1.12, 0.087], [7.59, 7.625, 10.603], [6.108, 6.194, 8.413], [9.939, 8.007, 0.775], [4.436, 0.579, 8.51], [8.398, 1.625, 6.096], [6.675, 2.953, 7.761], [4.512, 2.82, 9.595], [8.507, 5.971, 8.283], [0.857, 5.99, 1.362], [1.118, 5.749, 4.383], [2.181, 3.537, 1.382], [3.145, 3.628, 3.84], [2.053, 10.091, 4.485], [9.355, 6.427, 2.957], [7.266, 0.476, 3.636], [9.211, 9.858, 6.579], [1.289, 10.047, 1.926], [1.438, 1.666, 3.055], [3.435, 7.887, 3.321]], "Si": [[10.226, 6.397, 0.491], [4.415, 6.744, 2.816], [5.065, 3.991, 10.617], [8.881, 7.567, 3.993], [3.461, 1.62, 9.457], [2.289, 10.066, 0.607], [3.476, 4.019, 2.214], [1.165, 0.104, 3.356], [6.532, 9.575, 3.273], [10.131, 5.629, 8.292], [7.744, 4.266, 1.33], [2.849, 8.046, 7.198], [1.846, 2.088, 6.817], [7.931, 1.32, 0.326], [8.695, 8.819, 0.049], [0.912, 2.789, 1.995], [4.964, 8.726, 0.869], [5.868, 3.758, 6.615], [4.558, 5.675, 8.408], [8.26, 9.371, 7.762]]}}, "structure_relaxed_by_dft": {"cubic_cell_side_angstrom": 10.621, "positions_angstrom": {"Al": [[0.693, 6.988, 5.551], [4.137, 2.259, 4.487], [9.819, 0.538, 5.711], [6.852, 5.401, 4.289], [0.39, 8.601, 9.142], [8.8, 10.357, 2.728], [1.554, 4.083, 4.575], [5.866, 10.604, 9.4], [7.898, 1.784, 7.879], [4.689, 1.354, 1.535], [9.766, 3.415, 10.188], [4.244, 0.337, 6.782], [0.232, 5.614, 2.886], [7.333, 6.059, 9.784], [7.349, 6.516, 6.95], [5.821, 9.071, 6.12], [3.223, 8.798, 4.715], [6.837, 1.425, 5.132]], "N": [[7.071, 8.319, 7.129], [9.115, 5.018, 0.441], [5.693, 2.847, 5.192], [9.237, 9.044, 9.063], [6.629, 4.596, 0.072], [8.008, 8.776, 3.182], [8.549, 10.431, 0.879], [3.268, 0.838, 0.342], [3.966, 9.175, 6.518], [4.782, 3.242, 1.525]], "O": [[0.614, 1.152, 6.439], [5.628, 9.845, 1.901], [1.451, 8.495, 7.788], [2.245, 1.953, 8.4], [0.114, 6.634, 9.479], [3.548, 6.858, 8.009], [3.346, 8.839, 0.817], [3.478, 5.581, 2.163], [5.321, 7.303, 1.573], [5.313, 6.089, 3.968], [10.214, 8.045, 4.746], [2.357, 7.516, 5.706], [10.135, 0.195, 3.872], [4.378, 1.112, 3.24], [6.794, 5.008, 6.088], [1.297, 9.761, 10.022], [4.183, 5.212, 9.916], [5.492, 9.072, 10.02], [10.609, 2.428, 0.749], [7.449, 4.584, 2.878], [7.905, 6.711, 5.018], [10.369, 4.089, 8.698], [8.056, 2.595, 1.351], [3.253, 1.575, 6.008], [7.312, 0.123, 8.343], [0.322, 3.815, 3.17], [0.07, 6.096, 6.877], [4.52, 4.475, 7.264], [8.626, 2.051, 9.551], [5.878, 0.271, 6.106], [5.543, 8.958, 4.397], [1.58, 3.537, 6.182], [6.281, 1.116, 0.102], [7.588, 7.607, 10.595], [6.103, 6.175, 8.41], [9.941, 8.005, 0.762], [4.432, 0.583, 8.509], [8.392, 1.636, 6.091], [6.66, 2.949, 7.756], [4.506, 2.816, 9.589], [8.499, 5.954, 8.272], [0.876, 5.993, 1.347], [1.135, 5.75, 4.373], [2.18, 3.522, 1.376], [3.13, 3.61, 3.839], [2.061, 10.08, 4.487], [9.359, 6.423, 2.93], [7.251, 0.476, 3.628], [9.184, 9.843, 6.551], [1.287, 10.02, 1.926], [1.419, 1.659, 3.054], [3.419, 7.882, 3.308]], "Si": [[10.218, 6.391, 0.486], [4.399, 6.732, 2.818], [5.06, 3.982, 10.615], [8.873, 7.555, 3.976], [3.453, 1.616, 9.459], [2.281, 10.043, 0.601], [3.475, 4.0, 2.214], [1.162, 0.092, 3.356], [6.507, 9.557, 3.273], [10.127, 5.621, 8.267], [7.739, 4.269, 1.33], [2.847, 8.044, 7.19], [1.836, 2.094, 6.818], [7.926, 1.322, 0.333], [8.685, 8.816, 0.047], [0.906, 2.783, 1.99], [4.951, 8.702, 0.861], [5.852, 3.753, 6.608], [4.548, 5.666, 8.407], [8.243, 9.357, 7.747]]}}, "run_times": ["melt and quench on the learned potential PET-MAD-S 1.6 (with VASP's single points, to correct its pressure), 6 runs (100 to 105 atoms): 4,700 to 5,050 s each on 4 vCPUs (AMD EPYC).", "r²SCAN+rVV10 relaxation in VASP, 6 runs (100 to 105 atoms): 164 to 371 s each on 16 vCPUs (AMD EPYC, Intel Xeon).", "r²SCAN response to a field in VASP, 4 runs (100 to 105 atoms): 470 to 1,379 s each on 16 vCPUs (AMD EPYC, Intel Xeon).", "r²SCAN+rVV10 force constants in VASP, 4 runs (100 to 105 atoms): 327 to 709 s each on 16 vCPUs (AMD EPYC, Intel Xeon).", "r²SCAN+rVV10 elastic constants in VASP, 6 runs (100 to 105 atoms): 540 to 923 s each on 16 vCPUs (AMD EPYC, Intel Xeon).", "HSE06 levels in VASP, 4 runs (100 to 105 atoms): 92 to 145 s each on 16 vCPUs (AMD EPYC, Intel Xeon).", "r²SCAN optical spectrum in VASP, 4 runs (100 to 105 atoms): 357 to 500 s each on 16 vCPUs (AMD EPYC, Intel Xeon)."]}